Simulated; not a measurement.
{"formula": "Sc9In3O2", "space_group": "P-3m1", "property": "orbital make-up of the electronic states", "method": {"name": "r²SCAN, with Löwdin's projections of the states", "program": "our DFT code", "known_error": "In our tests on 61 crystals, our DFT code and VASP agreed within 0.05 eV on a centre and 1 point on a share nine times in ten, but another choice of orbitals often changes a share by 10 to 60% of itself, and typically moves a centre by 0.1 eV, or by 0.3 for an early metal's d and 0.7 for a metal's p."}, "notes": ["Our DFT code projects the states on free atoms' orbitals, made orthogonal by Löwdin's method, and our own script averages over energy, so counts and shares are approximate.", "A shell's centre is the mean energy of the middle 80% of its filled states, over all its element's atoms, and its marks are the means around their 10% and 90% points. Its count includes its share of the bonds, so a formally empty shell has one too.", "What a shell has below the lowest energy that is counted, as in the 2s bands of N, O and F, is left out, so its count can be short.", "Energies are from the Fermi level, and states are counted down to −12 eV, or −17 for In 5s. A shell may have gaps between its marks, so its centre is a mean and needn't be a level. Weight in a distant band can pull a mark far out, and the centre too.", "Densities of states are of both spins, and are converged to about 5%, except beside narrow peaks and in dips. Those at the Fermi level are averaged over about 0.1 eV, so beside a steep edge they take in its tail.", "The rest of the states lies in shells that aren't named, such as most elements' outer s, or in no orbital, as between the atoms. Most metals' empty p shells aren't projected on, so their neighbours' counts and shares take in part of that weight.", "The d shell of Sc is wide enough to take in part of the neighbours' states, so its weight in the filled states and at the Fermi level can be too high.", "These states are calculated without spin–orbit coupling, which would split In 5p.", "The remaining notes are on the crystal's structure and ground state.", "r²SCAN can give a metal moments that are too large, or that the real one lacks, and can choose the wrong order."], "structure": {"cell": {"a": 6.321, "c": 7.745}, "sites": [["Sc", "3e", 0.5, 0, 0], ["Sc", "6i", 0.1665, 0.8335, 0.3329], ["In", "1a", 0, 0, 0], ["In", "2d", "1/3", "2/3", 0.6663], ["O", "2d", "1/3", "2/3", 0.1608]], "relaxed_in": "r²SCAN", "starting_structure": "a calculated one from the Alexandria database"}, "values": {"filled_shells": {"Sc 3d": {"electrons_per_atom": 1.8, "centre_eV": -1.67, "lower_mark_eV": -6.0, "upper_mark_eV": -0.2}, "In 5s": {"electrons_per_atom": 1.2, "centre_eV": -6.29, "lower_mark_eV": -7.5, "upper_mark_eV": -4.6}, "In 5p": {"electrons_per_atom": 2.9, "centre_eV": -2.21, "lower_mark_eV": -3.8, "upper_mark_eV": -1.2}, "O 2p": {"electrons_per_atom": 5.0, "centre_eV": -6.86, "lower_mark_eV": -7.4, "upper_mark_eV": -6.0}}, "states_at_the_fermi_level_per_eV_per_atom": 0.57, "mean_states_per_eV_per_atom_in_ranges_from_the_fermi_level": {"−1.5 to 0 eV": 0.61, "−0.3 to 0 eV": 0.61, "0 to 0.3 eV": 0.62, "0 to 1.5 eV": 1.05}, "shares_at_the_fermi_level_percent": {"Sc 3d": 92, "In 5p": 2, "O 2p": 1, "the rest": 6}, "states_at_the_fermi_level_per_eV_per_atom_of_its_element": {"Sc 3d": 0.81, "In 5s": 0.002, "In 5p": 0.045, "O 2p": 0.037}}, "ground_state": {"method": "r²SCAN", "program": "our DFT code", "energy_above_hull_meV_per_atom": 9, "magnetic_order": "ferromagnetic"}, "notes_on_the_results": {"notes": ["Within 1.5 eV of the Fermi level the density of states, per eV and atom and averaged over about 0.1 eV, is highest (1.38) at +0.85 eV. Within 1.5 eV of the Fermi level it is lowest (0.26) at −0.80 eV."]}, "run_times": {"this_property": ["Our DFT code, r²SCAN single point with density of states (14 atoms, 245 k-points, 1,296-point k-mesh for the density of states, spin-polarised): 52 s on 16 vCPUs (AMD EPYC)."]}}